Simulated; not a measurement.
{"material": "amorphous SiO₂/largely crystalline HfO₂ with an oxide layer of 50% Ga and 50% Sc", "family": "dipole layers between amorphous silica and largely crystalline hafnia", "design": {"dopant": "Ga", "codopant": "Sc", "share": 50}, "added_cations_1e14_per_cm2": {"Ga": 3.63, "Sc": 3.63}, "method": "Learned potentials made this structure. NEP89 quenched the two films, and PET-MAD relaxed them, and then, with every mass set to 25 u, melted the middle of the stack at 5000 K, held it at 3200 K for 4.5 ps, cooled it to 1400 K in 9 ps and then to 100 K, and relaxed it. r²SCAN at 500 eV (PAW, Γ point, dipole correction) then relaxed it for up to 12 steps, towards 0.12 eV/Å. Atoms tagged 0 stayed where the potentials put them, and those tagged 2 moved as one body. The undoped stacks' and crystalline oxides' values were calculated beforehand in the DFT code, with the same PAW files. A threshold shift is the vacuum step of a blank, which is the same stack with a layer of HfO₂, less this stack's.", "check_against_measurements": "This method missed its check: for six elements, differences between mean shifts were 0.32 V off, where 0.25 was allowed and predicting no change gives 0.44. That supports a large change's direction, and not its size. The other quantities are unchecked. No measured shift was compared for Ga. Measured with Sc alone, in other stacks: −0.05 V for a whole film of its oxide, with fixed charge taken out (Adachi et al., ECS Transactions 11(4), 157, 2007).", "limits": "There is no silicon channel, gate metal or fixed charge, and the layer was put at the interface by hand. The potentials have no explicit long-range electrostatics. PET-MAD's energies favour large dipoles more than r²SCAN's do, so it probably exaggerates differences between layers. The slab's free faces can set its gap. The melt's height is fixed by an assumed volume for each oxide, which the added thickness mostly repeats.", "note": "This is one small glass. Its step scatters from glass to glass by 0.6 to 1.2 V, depending on the layer, so only the mean of many is a prediction. A state's shares are as the DFT code divides it among the atoms, and another division would give other shares.", "zero_of_the_shifts": "The blank only adds HfO₂ to HfO₂, which should shift nothing, yet its vacuum step lies 0.26 ± 0.05 V from that of the stack with no layer, for an unknown cause. So the zero of these shifts is unsure by about that much, and those from the blank were mostly more negative than the measured ones. This layer's mean shift is negative from the blank and positive from the stack with no layer, so the calculation doesn't show which way it moves a threshold.", "threshold_shift_of_all_cells_V": {"mean": -0.052, "standard_error": 0.061, "cells": 126, "mean_from_the_stack_with_no_layer": 0.207}, "r2SCAN": {"vacuum_step_hafnia_less_silica_eV": -1.233, "slab_gap_eV": 3.84, "highest_filled_state_shares": {"O": 0.94, "Si": 0.0, "Hf": 0.06, "Ga": 0.0, "Sc": 0.0}, "lowest_empty_state_shares": {"O": 0.57, "Si": 0.04, "Hf": 0.19, "Ga": 0.12, "Sc": 0.08}, "threshold_shift_V": -0.443, "largest_force_left_eV_per_angstrom": 0.104, "dopants": {"Ga": {"effective_coordination_number": 4.15, "oxygen_bond_angstrom": 1.872, "share_of_its_oxygens_on_Si": 0.47, "share_of_its_oxygens_on_Hf": 0.6}, "Sc": {"effective_coordination_number": 3.79, "oxygen_bond_angstrom": 2.026, "share_of_its_oxygens_on_Si": 0.33, "share_of_its_oxygens_on_Hf": 0.6}}, "Si_O_Si_bridges": 42, "oxygens_on_one_Si": 12, "O_O_bonds": 0}, "structure_from_the_learned_potentials": {"cell_angstrom": [10.5, 10.5, 29.0], "elements": "O O O O Si O O Si Si Si O O Si O O O O Si Si O O O O O Si Si O Si O O O O O Si Si Si O Si Si Si Si O O O O O O Si O O O O O O O O O O Si Si Si O O Si O O Si O O O Si O O O Hf O O Hf O O O Hf O O Hf O Hf Hf O O O O Hf Hf Hf O O O Hf Hf O O O O O O O Hf Hf Hf Hf O O Hf Hf O O O O Hf O O Hf Hf O Hf O Hf O O O Hf O O O O O O Hf O O O O O O Ga O Sc O Sc O O O O Ga Sc O Ga O O O Sc O Ga", "tags": "01001011111001110110111010011010100000000111001001101010000100000110111021211212122221222112111221122222221111111222111112112112121212122222121111111111111111111111", "positions_angstrom": [[6.782, 2.084, 7.615], [8.745, 8.71, 10.943], [2.41, 1.189, 8.413], [6.141, 0.869, 5.376], [1.46, 8.811, 16.694], [6.708, 7.78, 6.644], [5.273, 7.443, 12.06], [9.016, 1.582, 13.393], [9.86, 4.775, 9.809], [5.775, 8.671, 12.953], [0.416, 3.618, 10.306], [4.824, 8.987, 5.496], [7.979, 6.825, 7.062], [1.55, 1.289, 10.894], [4.769, 6.195, 9.882], [9.819, 6.308, 10.445], [10.348, 5.186, 8.297], [2.452, 0.433, 9.844], [8.64, 7.352, 10.013], [9.706, 1.882, 8.018], [8.948, 0.029, 12.939], [5.784, 10.076, 12.162], [8.453, 4.114, 10.356], [5.014, 4.557, 7.812], [5.215, 0.767, 11.216], [10.426, 5.354, 6.682], [1.465, 5.712, 6.23], [10.295, 7.465, 14.632], [2.033, 9.403, 9.504], [2.702, 5.34, 8.508], [8.42, 4.7, 13.577], [10.083, 3.88, 6.125], [10.187, 2.406, 12.517], [9.359, 0.531, 8.852], [7.016, 2.098, 6.002], [4.957, 0.007, 6.104], [5.346, 5.989, 5.554], [6.513, 0.741, 8.472], [1.21, 9.049, 8.136], [5.143, 7.518, 6.164], [9.977, 2.309, 6.471], [7.25, 6.708, 10.494], [7.558, 2.261, 12.94], [8.971, 7.411, 15.58], [9.336, 6.486, 6.186], [7.905, 10.429, 8.491], [3.859, 0.269, 10.562], [2.366, 6.455, 7.381], [0.948, 1.643, 6.136], [4.998, 2.03, 12.192], [6.207, 1.116, 10.005], [7.331, 5.355, 7.251], [9.927, 8.08, 13.175], [8.602, 1.874, 5.662], [3.968, 3.708, 10.162], [1.222, 7.476, 7.926], [6.362, 3.542, 5.602], [3.753, 7.246, 7.027], [2.174, 0.802, 6.816], [5.832, 6.293, 11.073], [5.979, 4.816, 6.532], [10.334, 9.829, 8.411], [5.356, 10.391, 7.701], [4.13, 4.898, 9.129], [1.809, 9.721, 6.788], [9.504, 4.309, 16.077], [0.183, 2.148, 10.949], [3.577, 0.885, 5.996], [9.554, 1.123, 10.352], [5.971, 4.866, 11.876], [8.757, 8.971, 12.561], [8.545, 7.534, 8.382], [7.68, 5.562, 21.798], [2.405, 4.21, 19.716], [2.429, 6.681, 22.094], [3.986, 4.5, 17.159], [2.908, 9.582, 16.561], [9.431, 1.43, 22.096], [0.329, 1.961, 17.741], [7.678, 8.088, 21.606], [6.156, 1.607, 19.829], [4.179, 4.098, 23.195], [4.17, 2.841, 21.611], [5.929, 8.054, 23.557], [2.428, 1.433, 22.096], [6.364, 6.008, 15.803], [5.931, 6.68, 22.089], [4.178, 9.347, 23.192], [2.432, 5.247, 23.624], [2.393, 6.883, 19.952], [2.392, 9.378, 19.69], [0.676, 8.088, 21.608], [7.88, 8.184, 19.507], [2.781, 0.433, 18.435], [3.676, 2.996, 15.827], [5.932, 5.246, 23.618], [0.677, 2.839, 21.613], [5.979, 7.31, 19.897], [6.073, 0.718, 17.987], [5.93, 1.43, 22.094], [9.43, 2.803, 23.566], [2.426, 8.055, 23.564], [5.929, 10.494, 23.621], [2.43, 10.496, 23.622], [4.178, 0.316, 21.802], [7.678, 2.838, 21.61], [4.135, 1.583, 17.382], [5.891, 5.718, 18.012], [7.472, 3.192, 19.472], [0.712, 3.198, 19.498], [4.107, 8.184, 19.562], [0.782, 8.626, 15.278], [7.37, 8.467, 13.362], [0.679, 9.343, 23.193], [7.68, 9.343, 23.191], [9.43, 10.493, 23.623], [2.133, 4.282, 12.594], [1.38, 7.458, 17.624], [0.751, 4.744, 17.918], [7.582, 4.401, 15.419], [9.532, 6.901, 19.677], [7.68, 0.313, 21.804], [0.726, 8.264, 19.513], [2.551, 5.504, 18.313], [9.428, 8.052, 23.561], [9.378, 0.526, 18.462], [4.181, 6.916, 18.023], [7.681, 4.096, 23.191], [6.038, 9.749, 16.442], [9.428, 5.246, 23.62], [9.32, 4.142, 19.502], [0.68, 4.095, 23.197], [2.08, 1.572, 19.822], [5.928, 2.806, 23.562], [4.614, 10.004, 18.863], [0.68, 0.312, 21.803], [0.681, 5.56, 21.804], [2.428, 2.805, 23.568], [9.431, 6.679, 22.091], [4.171, 8.09, 21.608], [9.495, 1.652, 20.008], [4.178, 5.564, 21.803], [7.854, 1.8, 17.877], [1.685, 3.153, 15.373], [7.581, 9.864, 18.479], [7.7, 4.071, 12.023], [6.031, 4.555, 19.575], [0.701, 4.321, 13.757], [7.506, 4.453, 17.583], [3.948, 3.853, 12.125], [9.482, 1.768, 14.923], [4.33, 1.131, 14.776], [4.481, 3.672, 14.161], [4.956, 8.623, 14.329], [4.467, 9.96, 15.496], [9.339, 5.407, 17.959], [7.487, 7.117, 17.823], [5.722, 2.16, 13.933], [9.612, 9.433, 19.753], [0.706, 9.864, 17.753], [6.502, 2.752, 15.506], [7.066, 7.871, 15.828], [0.605, 6.11, 14.472], [0.004, 2.776, 16.142]]}, "structure_after_r2SCAN": {"cell_angstrom": [10.5, 10.5, 29.0], "elements": "O O O O Si O O Si Si Si O O Si O O O O Si Si O O O O O Si Si O Si O O O O O Si Si Si O Si Si Si Si O O O O O O Si O O O O O O O O O O Si Si Si O O Si O O Si O O O Si O O O Hf O O Hf O O O Hf O O Hf O Hf Hf O O O O Hf Hf Hf O O O Hf Hf O O O O O O O Hf Hf Hf Hf O O Hf Hf O O O O Hf O O Hf Hf O Hf O Hf O O O Hf O O O O O O Hf O O O O O O Ga O Sc O Sc O O O O Ga Sc O Ga O O O Sc O Ga", "tags": "01001011111001110110111010011010100000000111001001101010000100000110111021211212122221222112111221122222221111111222111112112112121212122222121111111111111111111111", "positions_angstrom": [[6.782, 2.084, 7.615], [8.86, 8.744, 10.866], [2.41, 1.189, 8.413], [6.141, 0.869, 5.376], [1.821, 8.928, 16.566], [6.708, 7.78, 6.644], [5.364, 7.408, 12.076], [9.151, 1.613, 13.367], [9.917, 4.773, 9.804], [5.945, 8.636, 12.914], [0.482, 3.614, 10.262], [4.824, 8.987, 5.496], [7.979, 6.825, 7.062], [1.61, 1.28, 10.888], [4.805, 6.165, 9.907], [9.874, 6.305, 10.446], [10.348, 5.186, 8.297], [2.494, 0.415, 9.838], [8.703, 7.354, 9.998], [9.706, 1.882, 8.018], [9.0, 0.073, 12.905], [5.87, 10.04, 12.128], [8.511, 4.108, 10.308], [5.014, 4.557, 7.812], [5.254, 0.738, 11.218], [10.426, 5.354, 6.682], [1.465, 5.712, 6.23], [10.62, 7.702, 14.512], [2.054, 9.392, 9.492], [2.702, 5.34, 8.508], [8.732, 4.748, 13.461], [10.083, 3.88, 6.125], [10.284, 2.418, 12.473], [9.359, 0.531, 8.852], [7.016, 2.098, 6.002], [4.957, 0.007, 6.104], [5.346, 5.989, 5.554], [6.513, 0.741, 8.472], [1.21, 9.049, 8.136], [5.143, 7.518, 6.164], [9.977, 2.309, 6.471], [7.311, 6.737, 10.497], [7.694, 2.328, 12.936], [9.318, 7.683, 15.479], [9.336, 6.486, 6.186], [7.905, 10.429, 8.491], [3.897, 0.23, 10.565], [2.366, 6.455, 7.381], [0.948, 1.643, 6.136], [5.072, 2.016, 12.17], [6.225, 1.112, 10.0], [7.331, 5.355, 7.251], [10.192, 8.251, 13.045], [8.602, 1.874, 5.662], [3.972, 3.696, 10.145], [1.222, 7.476, 7.926], [6.362, 3.542, 5.602], [3.753, 7.246, 7.027], [2.174, 0.802, 6.816], [5.906, 6.269, 11.066], [5.979, 4.816, 6.532], [10.334, 9.829, 8.411], [5.356, 10.391, 7.701], [4.13, 4.898, 9.129], [1.809, 9.721, 6.788], [9.916, 4.346, 15.832], [0.251, 2.149, 10.917], [3.577, 0.885, 5.996], [9.602, 1.128, 10.342], [6.091, 4.843, 11.847], [8.919, 9.023, 12.473], [8.545, 7.534, 8.382], [8.096, 5.669, 21.658], [2.804, 4.332, 19.571], [2.844, 6.788, 21.955], [4.354, 4.605, 17.035], [3.278, 9.679, 16.49], [9.846, 1.536, 21.956], [0.703, 2.027, 17.633], [8.094, 8.195, 21.466], [6.574, 1.717, 19.698], [4.594, 4.204, 23.055], [4.586, 2.948, 21.472], [6.345, 8.161, 23.418], [2.844, 1.539, 21.956], [6.75, 6.053, 15.668], [6.346, 6.787, 21.95], [4.594, 9.453, 23.053], [2.847, 5.354, 23.484], [2.798, 6.992, 19.802], [2.794, 9.474, 19.571], [1.092, 8.194, 21.468], [8.263, 8.278, 19.364], [3.188, 0.523, 18.331], [3.962, 3.075, 15.756], [6.348, 5.352, 23.478], [1.093, 2.945, 21.474], [6.378, 7.388, 19.781], [6.466, 0.844, 17.849], [6.346, 1.537, 21.954], [9.846, 2.909, 23.426], [2.842, 8.161, 23.424], [6.345, 10.601, 23.481], [2.846, 10.603, 23.482], [4.594, 0.422, 21.662], [8.094, 2.945, 21.47], [4.506, 1.695, 17.298], [6.272, 5.803, 17.86], [7.905, 3.287, 19.34], [1.131, 3.299, 19.36], [4.516, 8.284, 19.429], [1.153, 8.838, 15.128], [7.563, 8.426, 13.247], [1.095, 9.45, 23.053], [8.095, 9.449, 23.051], [9.846, 10.6, 23.483], [2.174, 4.286, 12.598], [1.748, 7.551, 17.456], [1.162, 4.822, 17.746], [7.907, 4.419, 15.337], [9.932, 7.002, 19.478], [8.096, 0.42, 21.664], [1.118, 8.373, 19.374], [2.938, 5.623, 18.163], [9.844, 8.158, 23.421], [9.753, 0.609, 18.359], [4.595, 7.031, 17.877], [8.097, 4.203, 23.051], [6.439, 9.887, 16.3], [9.844, 5.352, 23.48], [9.75, 4.255, 19.363], [1.096, 4.201, 23.057], [2.481, 1.681, 19.695], [6.344, 2.912, 23.422], [5.032, 10.099, 18.738], [1.096, 0.418, 21.663], [1.097, 5.667, 21.664], [2.844, 2.912, 23.428], [9.847, 6.786, 21.951], [4.586, 8.197, 21.468], [9.877, 1.763, 19.879], [4.594, 5.671, 21.663], [8.256, 1.912, 17.737], [1.99, 3.19, 15.296], [7.947, 9.98, 18.39], [7.835, 4.118, 11.993], [6.448, 4.632, 19.408], [0.74, 4.513, 13.776], [7.962, 4.572, 17.44], [3.967, 3.838, 12.108], [9.667, 1.769, 14.885], [4.608, 1.193, 14.722], [4.696, 3.746, 14.069], [5.244, 8.611, 14.352], [4.821, 10.037, 15.427], [9.785, 5.501, 17.814], [7.809, 7.256, 17.672], [5.925, 2.252, 13.858], [9.996, 9.525, 19.644], [1.063, 9.941, 17.646], [6.711, 2.859, 15.463], [7.384, 7.972, 15.708], [0.904, 6.332, 14.376], [0.327, 2.755, 16.012]]}, "run_times": ["melt and quench of 2 cells with the learned potential PET-MAD, 64 runs (164 atoms): 2,582 to 6,351 s each on 4 vCPUs (AMD EPYC, Intel Xeon).", "r²SCAN relaxation, 127 runs (164 atoms): 113 to 1,102 s each on 16 vCPUs (AMD EPYC, Intel Xeon).", "HSE06 single point, 4 runs (164 atoms): 692 to 893 s each on 16 vCPUs (AMD EPYC, Intel Xeon)."]}